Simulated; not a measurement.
{"formula": "La2NiRh4Ge3", "space_group": "P-4m2", "property": "electric field gradients and quadrupole couplings", "method": {"name": "r²SCAN", "program": "our DFT code", "known_error": "In our tests on 74 crystals, none a known magnet or with a U, 83 quadrupole couplings lay typically 10% from the measured ones, but small ones can be far off, and in four salts with nearly degenerate d orbitals Fe's Mössbauer splittings were mostly 1.6 to 3 times too large."}, "notes": ["The gradients are for atoms at rest. Vzz is the tensor's principal value of largest size. A coupling is the size of eQVzz/h, for the isotope's tabulated quadrupole moment Q (Stone, IAEA, INDC(NDS)-0833, 2021). A site's number counts its element's sites in the structure's order.", "The gradient at Ni is less sure than the known error says. In our repeats of gradients over 0.3 × 10²¹ V/m² that passed our other checks, our DFT code's and VASP's sizes differed by over a quarter at 17 of 48 sites of Ni and 12 of 44 of Ir, against 4% of all others.", "The gradients are those of the magnetic state, whose order, uneven filling of the orbitals or slight distortion can give a site a gradient or an asymmetry that the structure's symmetry forbids. Where it makes a site's atoms differ, the largest is given. An NQR line leaves out the hyperfine field of that order, which would split it.", "The remaining notes are on the crystal's structure and ground state.", "r²SCAN can give a metal moments that are too large, or that the real one lacks, and can choose the wrong order."], "caution": "Some of these results are doubtful; see the notes after them.", "structure": {"cell": {"a": 4.22, "c": 10.211}, "sites": [["La", "2g", 0, 0.5, 0.2419], ["Ni", "1a", 0, 0, 0], ["Rh", "1c", 0.5, 0.5, 0.5], ["Rh", "1d", 0, 0, 0.5], ["Rh", "2g", 0, 0.5, 0.8714], ["Ge", "1b", 0.5, 0.5, 0], ["Ge", "2g", 0, 0.5, 0.6276]], "relaxed_in": "r²SCAN", "starting_structure": "a calculated one from the Alexandria database"}, "values": {"sites": {"La": {"Vzz_1e21_V_per_m2": 1.56, "asymmetry": 0.37, "Vzz_axis": "along c", "isotope": "139La", "quadrupole_coupling_size_MHz": 7.75, "highest_NQR_line_MHz": 1.64}, "Ni": {"Vzz_1e21_V_per_m2": 0.26, "asymmetry": 0.0, "isotope": "61Ni", "quadrupole_coupling_size_MHz": 1.02, "highest_NQR_line_MHz": 0.509}, "Rh1": {"Vzz_1e21_V_per_m2": 2.06, "asymmetry": 0.0}, "Rh2": {"Vzz_1e21_V_per_m2": 2.48, "asymmetry": 0.0}, "Rh3": {"Vzz_1e21_V_per_m2": 5.09, "asymmetry": 0.89}, "Ge1": {"Vzz_1e21_V_per_m2": -5.12, "asymmetry": 0.0, "isotope": "73Ge", "quadrupole_coupling_size_MHz": 24.3, "highest_NQR_line_MHz": 4.05}, "Ge2": {"Vzz_1e21_V_per_m2": -4.59, "asymmetry": 0.17, "isotope": "73Ge", "quadrupole_coupling_size_MHz": 21.8, "highest_NQR_line_MHz": 3.62}}}, "ground_state": {"method": "r²SCAN", "program": "our DFT code", "energy_above_hull_meV_per_atom": 38, "magnetic_order": "antiferromagnetic", "kind_of_order_is_decided_in_this_method": false}, "notes_on_the_results": {"notes": ["At Ni, Rh1, Rh2, Rh3, Ge1 and Ge2, a coarser mesh of k-points may change the gradient by up to a quarter, or by 0.04 × 10²¹ V/m² where it is small.", "Where the asymmetry is near 1, Vzz's sign and axis say little.", "The remaining notes are on the crystal's structure and ground state.", "The magnetic order is undecided, since the lowest states are too close to rank with confidence."]}, "run_times": {"this_property": ["Our DFT code, r²SCAN single point with electric field gradients, 2 runs (20 atoms, spin-polarised): 62 s (288 k-points) and 98 s (512 k-points) on 16 vCPUs (AMD EPYC)."]}}